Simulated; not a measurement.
{"formula": "Hf2GaAl6", "space_group": "C2/m", "property": "orbital make-up of the electronic states", "method": {"name": "r²SCAN, with Löwdin's projections of the states", "program": "our DFT code", "known_error": "In our tests on 61 crystals, our DFT code and VASP agreed within 0.05 eV on a centre and 1 point on a share nine times in ten, but another choice of orbitals often changes a share by 10 to 60% of itself, and typically moves a centre by 0.1 eV, or by 0.3 for an early metal's d and 0.7 for a metal's p."}, "notes": ["Our DFT code projects the states on free atoms' orbitals, made orthogonal by Löwdin's method, and our own script averages over energy, so counts and shares are approximate.", "A shell's centre is the mean energy of the middle 80% of its filled states, over all its element's atoms, and its marks are the means around their 10% and 90% points. Its count includes its share of the bonds, so a formally empty shell has one too.", "Energies are from the Fermi level, and states are counted down to −17 eV. A shell may have gaps between its marks, so its centre is a mean and needn't be a level. Weight in a distant band can pull a mark far out, and the centre too.", "Densities of states are of both spins, and are converged to about 5%, except beside narrow peaks and in dips. Those at the Fermi level are averaged over about 0.1 eV, so beside a steep edge they take in its tail.", "The rest of the states lies in shells that aren't named, such as most elements' outer s, or in no orbital, as between the atoms. Most metals' empty p shells aren't projected on, so their neighbours' counts and shares take in part of that weight.", "These states are calculated without spin–orbit coupling, which would split Hf 5d."], "values": {"filled_shells": {"Hf 5d": {"electrons_per_atom": 3.4, "centre_eV": -2.27, "lower_mark_eV": -5.9, "upper_mark_eV": -0.5}, "Ga 4s": {"electrons_per_atom": 1.1, "centre_eV": -6.47, "lower_mark_eV": -9.6, "upper_mark_eV": -2.1}, "Ga 4p": {"electrons_per_atom": 2.1, "centre_eV": -3.67, "lower_mark_eV": -7.6, "upper_mark_eV": -1.1}, "Al 3p": {"electrons_per_atom": 2.1, "centre_eV": -3.8, "lower_mark_eV": -8.2, "upper_mark_eV": -0.8}}, "states_at_the_fermi_level_per_eV_per_atom": 0.28, "mean_states_per_eV_per_atom_in_ranges_from_the_fermi_level": {"−1.5 to 0 eV": 0.47, "−0.3 to 0 eV": 0.29, "0 to 0.3 eV": 0.34, "0 to 1.5 eV": 0.42}, "shares_at_the_fermi_level_percent": {"Hf 5d": 41, "Al 3p": 39, "Ga 4p": 3, "Ga 4s": 1, "the rest": 17}, "states_at_the_fermi_level_per_eV_per_atom_of_its_element": {"Hf 5d": 0.52, "Ga 4s": 0.016, "Ga 4p": 0.078, "Al 3p": 0.16}}, "structure": {"cell": {"a": 13.084, "b": 3.991, "c": 6.339, "beta": 110.82}, "sites": [["Hf", "4i", 0.4457, 0, 0.686], ["Ga", "2a", 0, 0, 0], ["Al", "4i", 0.1065, 0, 0.6643], ["Al", "4i", 0.2223, 0, 0.3523], ["Al", "4i", 0.3268, 0, 0.9969]], "relaxed_in": "r²SCAN", "starting_structure": "a calculated one from the Alexandria database"}, "ground_state": {"method": "r²SCAN", "program": "our DFT code", "energy_above_hull_meV_per_atom": 109, "magnetic_order": "none"}, "notes_on_the_results": {"notes": ["Within 1.5 eV of the Fermi level the density of states, per eV and atom and averaged over about 0.1 eV, is highest (0.67) at −0.70 eV. Within 1.5 eV of the Fermi level it is lowest (0.28) at −0.25 eV."]}, "run_times": {"this_property": ["Our DFT code, r²SCAN single point with density of states (9 atoms, 486 k-points, 3,179-point k-mesh for the density of states): 28 s on 16 vCPUs (AMD EPYC)."]}}